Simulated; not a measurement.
{"formula": "K3Mo10O30", "space_group": "C2/m", "property": "relaxed structure and ground state", "method": {"name": "rVV10", "program": "VASP 6.6.1", "in_general": "The crystal is relaxed with density functional theory in VASP, a plane-wave PAW code, using rVV10, a nonlocal van der Waals functional, with spin. DFT starts from a learned potential's guess (PET-MAD or PET-OMat) where that lies near the starting structure, and from the starting structure too where the guess goes far. A few collinear magnetic orders are tried wherever a moment survives, and the relaxation keeps the starting symmetry unless such an order lowers it. All this is at 0 K, for perfectly ordered crystals, without zero-point energy, spin–orbit coupling or a Hubbard U. VASP gives the energies, forces and stresses, and our own optimiser moves the atoms and the cell, with the stress corrected for the finite cutoff."}, "values": {"volume_Å3_per_atom": 14.32, "density_g_per_cm3": 4.2, "formation_energy_eV_per_atom": -2.181, "band_gap_eV": 0.0, "magnetic_order": "none"}, "structure": {"cell": {"a": 18.324, "b": 7.619, "c": 9.953, "beta": 117.59}, "sites": [["K", "2a", 0, 0, 0], ["K", "4i", 0.3137, 0, 0.7804], ["Mo", "4i", 0.2713, 0, 0.3266], ["Mo", "8j", 0.0809, 0.2451, 0.4544], ["Mo", "8j", 0.1371, 0.251, 0.8481], ["O", "4e", 0.25, 0.25, 0], ["O", "4i", 0.0811, 0, 0.4864], ["O", "4i", 0.1406, 0, 0.8325], ["O", "4i", 0.1785, 0, 0.1635], ["O", "4i", 0.2472, 0, 0.4755], ["O", "4i", 0.3448, 0, 0.1878], ["O", "4i", 0.412, 0, 0.5107], ["O", "8j", 0.0373, 0.2531, 0.6478], ["O", "8j", 0.0871, 0.2824, 0.9549], ["O", "8j", 0.1025, 0.247, 0.3045], ["O", "8j", 0.187, 0.2578, 0.659]], "relaxed_in": "rVV10", "starting_structure": "a measured one from the Crystallography Open Database", "before_relaxation": {"space_group": "C2/m", "cell": {"a": 18.255, "b": 7.564, "c": 9.894, "beta": 117.6}, "sites": [["K", "2a", 0, 0, 0], ["K", "4i", 0.3118, 0, 0.7803], ["Mo", "4i", 0.2741, 0, 0.3264], ["Mo", "8j", 0.0795, 0.2446, 0.4572], ["Mo", "8j", 0.1385, 0.2501, 0.8463], ["O", "4e", 0.25, 0.25, 0], ["O", "4i", 0.0801, 0, 0.4891], ["O", "4i", 0.1412, 0, 0.8305], ["O", "4i", 0.1809, 0, 0.1633], ["O", "4i", 0.2502, 0, 0.474], ["O", "4i", 0.3437, 0, 0.187], ["O", "4i", 0.4109, 0, 0.5067], ["O", "8j", 0.0379, 0.254, 0.6459], ["O", "8j", 0.0884, 0.2821, 0.9508], ["O", "8j", 0.1014, 0.2444, 0.3085], ["O", "8j", 0.1853, 0.2578, 0.661]]}}, "measured": ["Measured at an unlisted temperature: a = 18.255 Å, b = 7.564 Å, c = 9.894 Å and β = 117.60° (Zeitschrift für Kristallographie 149, 127, 1979; COD 8103530). The relaxed volume is 1.7% larger. In the measured cell, the relaxed fractional coordinates put every atom within 0.07 Å of its measured place."], "notes_on_the_results": {"notes": ["Relaxed K₃Mo₁₀O₃₀: space group C2/m, 43 atoms in the primitive cell, 14.32 Å³ per atom, 4.20 g/cm³", "Neighbours: K1 has 10 O (4 at 2.84, 2 at 2.90 and 4 at 3.31 Å) [2 more O at 3.66 Å]. K2 has 10 O (7 at 2.70 to 2.93 and 3 at 3.44 to 3.48 Å) [5 more O at 3.82 to 3.90 Å]. Mo1 has 6 O (2 at 1.72 to 1.73, 2 at 1.98 and 2 at 2.33 to 2.37 Å, the nearest two 106° apart) [MoO₆ octahedron, uneven bonds, angles 72 to 106°]. Mo2 and Mo3 have 6 O (5 at 1.71 to 2.07 and 1 at 2.40 to 2.45 Å) [MoO₆ octahedron, uneven bonds, angles 72 to 111°]. O1 has 2 Mo at 1.92 Å (180° apart) and 2 K at 3.48 Å. O2 has 2 Mo at 1.89 Å (161° apart). O3 has 2 Mo at 1.92 Å (168° apart) and 1 K at 3.44 Å. O4 and O5 have 1 Mo at 1.72 to 1.73 Å and 1 K at 2.70 to 2.90 Å. O6, O7 and O8 have 3 Mo (2 at 1.92 to 1.99 and 1 at 2.33 to 2.40 Å, the nearest two 145 to 162° apart). O9 has 1 Mo at 1.71 Å and 2 K at 2.84 and 2.93 Å. O10 has 1 Mo at 1.71 Å and 2 K at 2.83 and 3.31 Å. O11 has 3 Mo (1 at 1.98, 1 at 2.07 and 1 at 2.45 Å, the nearest two 106° apart) and 1 K at 2.85 Å. The shortest Mo–Mo distance is 3.22 Å and K–Mo 3.87 Å.", "Formation energy: −2.181 eV per atom, from bcc K (space group Im-3m), bcc Mo (space group Im-3m) and O₂ molecules.", "Magnetism: no moments. No lower state came from starting with parallel or opposed spins.", "Band gap (rVV10): none, so it is a metal. Its Fermi level lies about 1.1 eV above a gap of about 0.7 eV, with 3 electrons between them for every 43 atoms. The density of states at the Fermi level, averaged over about 0.1 eV, is 0.09 per eV per atom."]}, "run_times": {"this_calculation": ["The learned potential PET-MAD, first guess at the structure, which DFT may not use (43 atoms): 21 s on 4 vCPUs (AMD EPYC).", "VASP, rVV10 single point, 10 runs (43 atoms): from 5.6 min (30 k-points, spin-polarised, light settings) to 18 min (100 k-points) on 32 vCPUs, summing to 84 min.", "The learned potential PET-OMat, finite-difference Hessian to precondition DFT's relaxation (43 atoms): 18 s on 4 vCPUs (AMD EPYC).", "VASP, rVV10 relaxation (43 atoms, 36 k-points, 6 steps): 29 min on 32 vCPUs (AMD EPYC).", "VASP, rVV10 single point with band energies (43 atoms, 75 k-points, bands at 79 k-points): 36 min on 32 vCPUs (AMD EPYC).", "Together these used 79 vCPU-hours."]}}